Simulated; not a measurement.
{"formula": "Li2GeAs2", "space_group": "P2_1/c", "property": "effective masses", "method": {"name": "r²SCAN without spin–orbit coupling or phonons, as the bare bands' conductivity masses, averaged over each edge's carriers at 300 K", "program": "The DFT code and BoltzTraP2 26.3.1", "known_error": "In our tests against HSE06 with spin–orbit coupling, r²SCAN's mean masses were 8% off for the electrons of 12 semiconductors and 13% off for the holes of nine, which were mostly too light."}, "notes": ["A carrier's mass is the harmonic mean over directions.", "The distance to the next band is the least at one k-point, among the states within 0.1 eV of the edge.", "Coordinates of k are in the reciprocal axes of the conventional cell."], "caution": "Some of these results are doubtful; see the notes after them.", "values": {"electron_mass_mₑ": 0.7, "electron_masses_by_direction_mₑ": {"at 19° from the normal to the ab plane": 0.33, "at 19° from a": 1.3, "along b": 2.0}, "electron_density_of_states_mass_mₑ": 2.9, "effective_density_of_conduction_states_at_300_K_per_cm3": 1.3e+20, "conduction_bottom_at": "near k = (0.12, 0.03, −0.43)", "distance_to_the_next_conduction_band_eV": 0.0, "hole_mass_mₑ": 0.66, "hole_masses_by_direction_mₑ": {"at 9° from c": 0.39, "at 9° from the normal to the bc plane": 0.97, "along b": 1.0}, "hole_density_of_states_mass_mₑ": 0.73, "effective_density_of_valence_states_at_300_K_per_cm3": 1.6e+19, "valence_top_at": "Γ", "distance_to_the_next_valence_band_eV": 0.0}, "structure": {"cell": {"a": 9.465, "b": 6.74, "c": 6.523, "beta": 92.49}, "sites": [["Li", "4e", 0.0348, 0.218, 0.0024], ["Li", "4e", 0.2239, 0.6492, 0.8848], ["Ge", "4e", 0.3669, 0.084, 0.8347], ["As", "4e", 0.1349, 0.5171, 0.2257], ["As", "4e", 0.3995, 0.0757, 0.2121]], "relaxed_in": "r²SCAN", "starting_structure": "a calculated one from the Alexandria database"}, "ground_state": {"method": "r²SCAN", "program": "dft", "energy_above_hull_meV_per_atom": 41, "magnetic_order": "none"}, "notes_on_the_results": {"notes": ["HSE06 puts the conduction bottom at Γ, so the electrons' masses may differ from these.", "The remaining notes are on the crystal's structure and ground state.", "The crystal's relaxation moved far from the starting structure.", "At its size, the gap in r²SCAN is typically 20 to 40% too narrow, by our tests, and can be under half the real one."]}, "run_times": {"this_property": ["r²SCAN single point with band energies, 6 runs (20 atoms, 24 k-points): from 6 s (bands at 44 k-points) to 58 s (bands at 264 k-points) on 16 vCPUs, summing to 2.8 min.", "r²SCAN single point with band energies (20 atoms, 24 k-points, bands at 1 k-point): 14 s on 4 vCPUs (Intel Xeon).", "BoltzTraP2, band interpolation and Boltzmann transport (20 atoms, 4 bands, 812 irreducible k-points): 21 s on 4 vCPUs (AMD EPYC).", "Together these used 47 vCPU-minutes."]}}